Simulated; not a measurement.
{"formula": "Bi3In5S12", "space_group": "C2/m", "property": "point defect", "of": {"defect": "F on S's site", "site": ["S", "4i", 0.193, 0, 0.3482]}, "method": {"name": "r²SCAN supercell at one k-point, searched from several starting structures in PBEsol, corrected for its size, and set against HSE06's band edges", "program": "VASP 6.6.1, with our DFT code for the band edges and the permittivity, and pydefect 0.10.1 for the correction"}, "notes": ["Charges from +1 to −1 were calculated, in a supercell of 120 atoms whose images lie 11.7 Å apart. There, at one mean-value k-point, away from Γ, VASP relaxed twelve defect structures with PBEsol, and then, with r²SCAN, the best at each charge that the defect held. A relaxation stops, often at its first step in the second functional, once it is predicted to gain under 4 meV more in the first or 8 meV in the second, and that gain is counted. One that runs out of steps may have up to 50 meV left. The size correction (after Kumagai and Oba) uses a static permittivity of 28 to 62 by axis. Of three sites it is on the one that is lowest at a charge of +1, by 0.38 and 0.40 eV in PBEsol. Its other charges were started only there, and on another site its levels may differ. Of the twelve sites that S has, only three were calculated.", "Only the nearest neighbours are listed, so longer bonds may be left out.", "The remaining notes are on the crystal's structure and ground state.", "With spin–orbit coupling a gap in r²SCAN is usually too narrow, so it needn't be nearer the real one than the gap without."], "caution": "Some of these results are doubtful; see the notes after them.", "values": {"host_band_gap_eV": 2.09, "stable_charges": [1, 0], "further_charges_may_be_stable": true, "transition_levels": [{"charges": "+1/0", "above_valence_band_eV": null, "below_conduction_band_eV": null}], "formation_energy_with_fermi_level_at_valence_band_top_eV": {"+1": -1.2, "0": null}, "formation_energy_with_fermi_level_in_mid_gap_eV": -0.15, "growth_for_these_energies": {"favours_the_defect": "most", "chemical_potentials_from_elements_at_0_K_eV": {"F": -3.48, "S": -0.73}, "in_equilibrium_with": ["the phases into which the crystal would decompose, in its place", "elemental Bi", "solid In₂S₃ from the Materials Project", "solid BiInS₃ (structure by analogy)", "solid BiF₃ from the Materials Project"]}}, "structure": {"cell": {"a": 33.423, "b": 3.892, "c": 14.464, "beta": 90.36}, "sites": [["Bi", "4i", 0.1344, 0, 0.4855], ["Bi", "4i", 0.3228, 0, 0.7699], ["Bi", "4i", 0.447, 0, 0.2902], ["In", "2a", 0, 0, 0], ["In", "2c", 0, 0, 0.5], ["In", "4i", 0.0698, 0, 0.22], ["In", "4i", 0.2179, 0, 0.9161], ["In", "4i", 0.3264, 0, 0.2799], ["In", "4i", 0.4022, 0, 0.0059], ["S", "4i", 0.0057, 0, 0.3187], ["S", "4i", 0.0621, 0, 0.9013], ["S", "4i", 0.1144, 0, 0.6816], ["S", "4i", 0.1251, 0, 0.1028], ["S", "4i", 0.193, 0, 0.3482], ["S", "4i", 0.2217, 0, 0.7372], ["S", "4i", 0.2277, 0, 0.0902], ["S", "4i", 0.3185, 0, 0.4591], ["S", "4i", 0.3376, 0, 0.1016], ["S", "4i", 0.397, 0, 0.6897], ["S", "4i", 0.4472, 0, 0.4729], ["S", "4i", 0.4661, 0, 0.8947]], "relaxed_in": "r²SCAN", "starting_structure": "a calculated one from the Materials Project"}, "ground_state": {"method": "r²SCAN", "program": "our DFT code", "energy_above_hull_meV_per_atom": 10, "magnetic_order": "none"}, "notes_on_the_results": {"notes": ["Aligned by the mean electrostatic potential, HSE06's valence-band top lies 0.33 eV below r²SCAN's, and its conduction-band bottom 0.12 eV above r²SCAN's, whose gap is 1.64 eV with the supercell's settings. These values leave out spin–orbit coupling, which narrows the ground state's gap by 0.12 eV. Unless it is said below, a deep level stays put while those edges move, so its depth changes by that edge's shift.", "The level (+1/0) isn't settled: at a charge of 0, the search for a trapped electron found only one that has at most a quarter of its orbital on any one atom, and whose depth this method can't give. It isn't known whether the defect can turn negative.", "At a charge of +1, it has 2 Bi at 2.32 Å, where S had 3 Bi at 2.64 to 2.80 Å (of which 1 Bi is now 3.53 Å away), and lies 0.8 Å off the site.", "These energies put the crystal 10 meV per atom above its competing phases of other formulas, which is within the functional's error, so it is taken as level with them, which narrows the chemical potentials' range or fixes them.", "At a charge of −1 the extra electrons spread widely from each of the search's usual starting structures that settled in PBEsol, whose conduction band lies too low. A DX centre isn't ruled out.", "These further numbers aren't settled. At a charge of 0 the search for a trapped electron found one that is bound by 0.08 eV, but only 16% of it lies on its leading atom. The distortion that traps the electron costs 0.25 eV, so that its light would peak at 1.76 eV.", "These numbers aren't settled, and are only for information. With the Fermi level at the valence-band top, the formation energy came out at 0.88 eV or less at a charge of 0. A bound isn't a run's energy, but that of the next charge with a weakly bound carrier added.", "F₂ is taken as no richer than at 1000 K and 1 bar, and all else is at 0 K. With the Fermi level less than 1.20 eV above the valence-band top its energy is below zero, so it would form until it had pushed the Fermi level back.", "The remaining notes are on the crystal's structure and ground state.", "The ground state's band edges weren't searched for again with spin–orbit coupling, so its gap with that may be too wide.", "Spin–orbit coupling narrows the gap in r²SCAN little, if at all. In our tests on such compounds of Pb, Bi or Po, that gap was typically 20 to 30% narrower than HSE06's, which may itself be too wide."], "on_the_method": {"known_error": "Twenty donors' levels were 0.15 eV from measured ones on average, but the seven deeper than 0.1 eV were 0.4 off and the worst 1.4; formation energies were 0.5 eV off for Schottky and Frenkel pairs, nearly all in halides, and a like calculation of neutral oxygen vacancies was 0.8 eV off."}}, "run_times": {"this_property": ["Our DFT code, r²SCAN single point (40 atoms, 20 k-points): 7 s on 16 vCPUs (AMD EPYC).", "Our DFT code, HSE06 single point with band energies (40 atoms, 10 k-points, bands at 4 k-points): 4.7 min on 32 vCPUs (AMD EPYC).", "Our DFT code, r²SCAN single point with band energies (40 atoms, 40 k-points, bands at 4 k-points): 12 s on 16 vCPUs (AMD EPYC).", "Our DFT code, r²SCAN DFPT Γ-point phonons, permittivity and Born charges with their ground state (40 atoms, 40 k-points, further k-points of its own for the field's response): 10 min on 16 vCPUs (AMD EPYC).", "Our DFT code, r²SCAN DFPT Γ-point phonons with their ground state (40 atoms, 96 k-points): 39 min on 16 vCPUs (AMD EPYC).", "pydefect, finite-size charge corrections, 14 runs: 2 to 4 s each on 4 vCPUs (AMD EPYC), summing to 32 s.", "Its runs, timed or not, include those on the perfect crystal, and any on an element, but not those behind its hull of competing phases."]}}